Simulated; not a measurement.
{"formula": "Ge2VSe4", "space_group": "R-3m", "property": "relaxed structure and formation energy", "method": {"name": "r²SCAN+rVV10", "program": "dft", "known_error": "On layered crystals in our tests, it missed measured formation enthalpies by 0.08 eV per atom and volumes by 1.9% on average. Its competing phases and elements may have used any of our builds. Put on one zero, their energies agreed within 0.13 meV per atom in nine of ten, but about one magnetic run in fifty ended in another state."}, "notes": ["A learned potential took the relaxation's first steps, and DFT finished it. No distortion of lower symmetry was looked for, except any that an order of spins or orbitals brings, so the crystal may be unstable against one.", "The hull is built from a list of measured and predicted phases of these elements, in the same method. Most of those were relaxed by a learned potential and then loosely by DFT, which in a few left the potential's cell as it was.", "In our tests the cohesive energies of 22 transition metals missed by 0.4 eV per atom on average, and a compound carries its elements' errors in proportion.", "The states at the Fermi level are averaged over about 0.1 eV.", "A label such as Se1 counts that element's sites, in the structure's order.", "The formation energy is relative to diamond Ge, bcc V and trigonal Se.", "Our list of phases has no other structure of this formula, so none was compared.", "Without a U, r²SCAN+rVV10 can turn an insulating sulfide or selenide with moments into a metal, as r²SCAN did GaV₄S₈ in our tests, though most such metals had no gap in HSE06 either.", "r²SCAN+rVV10 can give a metal moments that are too large, or that the real one lacks, and can choose the wrong order."], "caution": "Some of these results are doubtful; see the notes after them.", "structure": {"cell": {"a": 3.657, "c": 39.89}, "sites": [["Ge", "6c", 0, 0, 0.241], ["V", "3a", 0, 0, 0], ["Se", "6c", 0, 0, 0.1273], ["Se", "6c", 0, 0, 0.3695]], "relaxed_in": "r²SCAN+rVV10", "before_relaxation": {"source": "a calculated one from the Alexandria database", "space_group": "R-3m", "cell": {"a": 3.664, "c": 42.058}, "sites": [["Ge", "6c", 0, 0, 0.2422], ["V", "3a", 0, 0, 0], ["Se", "6c", 0, 0, 0.1251], ["Se", "6c", 0, 0, 0.3678]]}}, "values": {"formation_energy_eV_per_atom": -0.489, "energy_above_hull_meV_per_atom": 41, "cohesive_energy_eV_per_atom": 3.9, "band_gap_eV": 0.0, "states_at_fermi_level_per_eV_per_atom": 0.31, "unenhanced_sommerfeld_coefficient_mJ_per_K2_per_mol_of_atoms": 0.73, "density_g_per_cm3": 5.52, "volume_Å3_per_atom": 22.0, "magnetic_order": "antiferromagnetic", "kind_of_order_is_decided_in_this_method": true, "net_moment_μB_per_formula_unit": 0.0, "dimensions_of_bonding": 2, "is_polar": false, "nearest_neighbours_Å": {"Ge–Se": 2.53, "V–Se": 2.56}, "neighbours": {"Ge": "6 Se (3 at 2.53 and 3 at 3.08 Å) [GeSe₃ trigonal pyramid]", "V": "6 Se at 2.56 Å [VSe₆ octahedron]", "Se1": "3 Ge at 2.53 Å", "Se2": "3 V at 2.56 Å and 3 Ge at 3.08 Å"}, "shortest_distances_of_other_pairs_Å": {"Ge–Ge": 3.66, "V–V": 3.66}, "lowest_mixture_of_other_formulas": [{"formula": "GeSe", "space_group": "R-3m", "share_of_atoms": 0.381, "formation_energy_eV_per_atom": -0.242, "structure_is_from": "Alexandria"}, {"formula": "V3Se4", "space_group": "C2/m", "share_of_atoms": 0.333, "formation_energy_eV_per_atom": -1.055, "structure_is_from": "the Materials Project"}, {"formula": "GeSe2", "space_group": "I-42d", "share_of_atoms": 0.286, "formation_energy_eV_per_atom": -0.301, "structure_is_from": "the Materials Project"}], "energy_above_that_mixture_meV_per_atom": 41}, "notes_on_the_results": {"notes": ["Through its 6 Se, Ge shares edges with 6 Ge and 3 V, and corners with 3 V. Through its 6 Se, V shares edges with 6 Ge and 6 V, and corners with 6 Ge.", "The strongest bonds, judged by their lengths, form layers, and the shortest contact between those is Se–Se at 3.79 Å.", "The GeSe in the mixture lies 29 meV per atom below a measured form, which is in space group Pnma (COD 1528768).", "The starting structure's symmetry leaves electrons in a partly filled degenerate level, so strains that split it were tried too, and led to this state.", "A distortion to a lower symmetry strains the crystal by up to 0.8% and shifts atoms by up to 0.03 Å, which is averaged out in the structure that is given."]}, "run_times": {"relaxation_and_ground_state": ["The learned potential PET-OMat, first guess at the structure, which DFT may not use (7 atoms): 14 s on 4 vCPUs (AMD EPYC).", "r²SCAN+rVV10 single point, 4 runs (7 atoms, spin-polarised): from 30 s (100 k-points) to 33 s (400 k-points, light settings) on 4 vCPUs (AMD EPYC), summing to 2.1 min.", "r²SCAN+rVV10 single point, 2 runs (spin-polarised, light settings): 11 s (14 atoms, 100 k-points) and 38 s (7 atoms, 1,600 k-points) on 16 vCPUs (AMD EPYC).", "r²SCAN+rVV10 relaxation, 2 runs (7 atoms, spin-polarised): 61 s (675 k-points, 4 steps) and 2.5 min (256 k-points, 12 steps) on 16 vCPUs (AMD EPYC).", "r²SCAN+rVV10 single point, 3 runs (7 atoms, light settings): from 8 s (200 k-points) to 14 s (100 k-points, spin-polarised) on 4 vCPUs (AMD EPYC), summing to 34 s.", "r²SCAN+rVV10 single point, 13 runs (spin-polarised): from 7 s (7 atoms, 240 k-points, light settings) to 2.1 min (28 atoms, 400 k-points, light settings) on 16 vCPUs (AMD EPYC), summing to 5.2 min.", "r²SCAN+rVV10 relaxation, 6 runs (spin-polarised): from 28 s (14 atoms, 120 k-points, 6 steps) to 73 s (14 atoms, 392 k-points, 5 steps) on 16 vCPUs (AMD EPYC), summing to 4.5 min.", "r²SCAN+rVV10 single point with band energies (14 atoms, 320 k-points, bands at 189 k-points, spin-polarised): 57 s on 16 vCPUs (AMD EPYC).", "Together these used 4.2 vCPU-hours."]}}